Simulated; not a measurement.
{"formula": "Ba3SrIr2O9", "space_group": "C2/c", "property": "altermagnetism and spin splitting", "method": {"name": "r²SCAN", "program": "dft", "known_error": "Its classing of a given order agreed with a second analysis for all 137 antiferromagnets in our tests, so it is as sure as the calculated order and structure."}, "notes": ["These values belong to the calculated collinear order, which may well not be the real one, and another order would have others.", "The values leave out spin–orbit coupling.", "The remaining notes are on the crystal's structure and ground state.", "The magnetic orders were compared without spin–orbit coupling, which is strong on Ir, and can change which is lowest.", "r²SCAN can choose the wrong magnetic order, or give one to a crystal that really has none."], "caution": "The crystal's structure or ground state is in some doubt; see the notes after the results.", "structure": {"cell": {"a": 6.029, "b": 10.322, "c": 14.891, "beta": 92.95}, "sites": [["Ba", "4e", 0, 0.0098, 0.25], ["Ba", "8f", 0.0076, 0.3331, 0.5899], ["Sr", "4a", 0, 0, 0], ["Ir", "8f", 0.0229, 0.336, 0.1663], ["O", "4e", 0, 0.4912, 0.25], ["O", "8f", 0.0444, 0.1817, 0.095], ["O", "8f", 0.1784, 0.4083, 0.4239], ["O", "8f", 0.2311, 0.0904, 0.8933], ["O", "8f", 0.2287, 0.2613, 0.2649]], "relaxed_in": "r²SCAN", "starting_structure": "a calculated one from the Materials Project"}, "values": {"is_altermagnet": false, "largest_spin_moment_within_a_sphere_μB": 0.35, "best_other_order_less_best_altermagnet_meV_per_magnetic_atom": -15}, "ground_state": {"method": "r²SCAN", "program": "dft", "energy_above_hull_meV_per_atom": 13, "magnetic_order": "antiferromagnetic"}, "notes_on_the_results": {"notes": ["In the calculated order, spins are parallel out to 2.52 Å, and opposed in all of the Ir–Ir pairs at 5.98 Å and in none at 5.99 Å. The real crystal's pattern can be another.", "It isn't an altermagnet, since a translation takes one spin's atoms to the other's, which makes the two spins' bands the same at every k-point. Of the orders that were searched, the best altermagnet lies 15 meV per Ir higher. That compares the best order of each sort on the structure and k-points of the search's rougher runs, and so leaves out what each gains by relaxing.", "The remaining notes are on the crystal's structure and ground state.", "Without a U, the gap in r²SCAN of a compound with moments on an open d shell can be several times too narrow.", "By the formula's charges, its Ir has four 5d electrons, and in an octahedron spin–orbit coupling usually leaves such an ion with no moment (J = 0). So the real crystal may well have no moments on Ir, and no order of them. In our tests K₂OsBr₆ and Ba₂YIrO₆ kept their moments even with the coupling, though both are really non-magnetic (Warzanowski et al., doi:10.1103/PhysRevB.108.125120, 2023; and Hammerath et al., arXiv:1707.06027, 2017)."]}}